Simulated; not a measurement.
{"formula": "RbNa2LaCl6", "space_group": "R3", "property": "band gap", "method": {"name": "HSE06, without phonons or spin–orbit coupling, but for the values that name the coupling", "program": "dft"}, "notes": ["HSE06's band edges were sought on its k-mesh, at points where the ground state's bands lie at or near their edges, and where its own levels pointed to a narrower gap. So a place that symmetry doesn't fix is usually taken from those bands, and is only rough.", "Coordinates of k are in the reciprocal axes of the conventional cell."], "structure": {"cell": {"a": 7.25, "c": 19.152}, "sites": [["Rb", "3a", 0, 0, 0], ["Na", "3a", 0, 0, 0.2133], ["Na", "3a", 0, 0, 0.7255], ["La", "3a", 0, 0, 0.5249], ["Cl", "9b", 0.0205, 0.3415, 0.7957], ["Cl", "9b", 0.0977, 0.7469, 0.2909]], "relaxed_in": "r²SCAN+rVV10", "starting_structure": "a calculated one from the Alexandria database"}, "values": {"band_gap_eV": 6.68, "gap_type": "indirect, but nearly direct", "valence_top_at": "near k = (0, 0.39, 0.61)", "conduction_bottom_at": "Γ", "least_direct_gap_eV": 6.71, "least_direct_gap_at": "near k = (0, 0.39, 0.61)", "band_gap_with_spin_orbit_eV": 6.59}, "ground_state": {"method": "r²SCAN+rVV10", "program": "dft", "energy_above_hull_meV_per_atom": 66, "band_gap_eV": 5.07, "magnetic_order": "none"}, "notes_on_the_results": {"notes": ["The gap with spin–orbit coupling is HSE06's, less the 0.09 eV that the coupling takes from the gap in r²SCAN on this structure."], "on_the_method": {"known_error": "In our tests on 19 halides to which it gave over 6 eV, HSE06 was 2 eV narrower than the measured gap on average."}}, "run_times": {"this_property": ["HSE06 single point with band energies (10 atoms, 25 k-points, bands at 4 k-points): 27 s on 16 vCPUs (Intel Xeon).", "r²SCAN single point, 2 runs (10 atoms): 12 s (50 k-points) and 15 s (5×5×5 k-mesh) on 4 vCPUs (Intel Xeon).", "r²SCAN single point with band energies, 2 runs (10 atoms, 50 k-points): 17 s (bands at 26 k-points) and 22 s (bands at 41 k-points) on 4 vCPUs (Intel Xeon).", "r²SCAN+SOC single point with band energies (10 atoms, 50 k-points, with a search for the band edges over many further k-points): 67 s on 16 vCPUs (Intel Xeon).", "Together these used 29 vCPU-minutes.", "Of these, the runs added for a study of the band edges with spin–orbit coupling (methods run: r²SCAN, r²SCAN+SOC) used 22 vCPU-minutes.", "A calculation may also rest on runs that weren't added for it."]}}